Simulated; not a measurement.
{"formula": "C13H13CuKN2O3S", "space_group": "P-1", "property": "effective masses", "method": {"name": "r²SCAN+rVV10 without spin–orbit coupling or phonons, as the bare bands' conductivity masses, averaged over each edge's carriers at 300 K", "program": "The DFT code and BoltzTraP2 26.3.1"}, "notes": ["A carrier's mass is the harmonic mean over directions.", "The distance to the next band is the least at one k-point, among the states within 0.1 eV of the edge.", "A density-of-states mass is that of one band with both spins which would hold as many carriers.", "The moments are held in their order, which a real crystal may have lost at 300 K. Another order, even of nearly the same energy, can halve or double a heavy mass.", "Values are capped at 50 mₑ. A heavier mass is only rough, and the interpolation's noise can make it far too light.", "Coordinates of k are in the reciprocal axes of the conventional cell.", "The remaining notes are on the crystal's structure and ground state.", "r²SCAN binds monovalent Cu in oxides too weakly against divalent Cu and the metal, by about 0.1 eV for each Cu atom in our test against measurement. So it makes Cu₂O unstable against CuO and Cu, though the real one is stable.", "Without a U, the gap in r²SCAN+rVV10 of a compound with moments on an open d shell can be several times too narrow.", "r²SCAN+rVV10 can choose the wrong magnetic order, or give one to a crystal that really has none."], "caution": "Some of these results are doubtful; see the notes after them.", "values": {"electron_mass_mₑ": "over 50", "electron_masses_by_direction_mₑ": {"at 10° from the normal to the ac plane": 26, "at 5° from a": "over 50", "at 5° from the normal to the ab plane": "over 50"}, "electron_density_of_states_mass_mₑ": 9.9, "effective_density_of_conduction_states_at_300_K_per_cm3": 7.8e+20, "conduction_bottom_at": "Γ", "distance_to_the_next_conduction_band_of_its_spin_eV": 0.0, "distance_to_the_conduction_bottom_of_the_other_spin_eV": 0.91, "hole_mass_mₑ": 15, "hole_masses_by_direction_mₑ": {"at 24° from [1−10]": 7.0, "at 9° from [01−1]": 24, "at 13° from [111]": 47}, "hole_density_of_states_mass_mₑ": 12, "effective_density_of_valence_states_at_300_K_per_cm3": 1e+21, "valence_top_at": "near k = (0.2, 0.12, 0.45)", "distance_to_the_next_valence_band_of_its_spin_eV": 0.0, "distance_to_the_valence_top_of_the_other_spin_eV": 0.01}, "structure": {"cell": {"a": 8.367, "b": 9.53, "c": 9.872, "alpha": 75.9, "beta": 72.57, "gamma": 69.68}, "sites": [["K", "2i", 0.1221, 0.1694, 0.4312], ["Cu", "2i", 0.3299, 0.4485, 0.4163], ["C", "2i", 0.0393, 0.4315, 0.6691], ["C", "2i", 0.0352, 0.9254, 0.8373], ["C", "2i", 0.1035, 0.7728, 0.8311], ["C", "2i", 0.1418, 0.0195, 0.7664], ["C", "2i", 0.2773, 0.709, 0.7564], ["C", "2i", 0.2909, 0.7523, 0.3897], ["C", "2i", 0.3129, 0.9615, 0.6929], ["C", "2i", 0.3293, 0.2221, 0.9465], ["C", "2i", 0.3314, 0.5494, 0.7557], ["C", "2i", 0.3752, 0.7634, 0.0602], ["C", "2i", 0.3875, 0.8043, 0.686], ["C", "2i", 0.4744, 0.6951, 0.2942], ["C", "2i", 0.4844, 0.7921, 0.1433], ["O", "2i", 0.2098, 0.6537, 0.4559], ["O", "2i", 0.2267, 0.8881, 0.4008], ["O", "2i", 0.4503, 0.2442, 0.3841], ["N", "2i", 0.159, 0.3773, 0.5788], ["N", "2i", 0.4871, 0.4678, 0.7016], ["H", "2i", 0.0245, 0.6969, 0.8855], ["H", "2i", 0.0976, 0.0277, 0.1035], ["H", "2i", 0.0889, 0.1403, 0.7696], ["H", "2i", 0.2281, 0.495, 0.8052], ["H", "2i", 0.2466, 0.2057, 0.8882], ["H", "2i", 0.2417, 0.77, 0.1229], ["H", "2i", 0.2666, 0.332, 0.9832], ["H", "2i", 0.3326, 0.1366, 0.0431], ["H", "2i", 0.3682, 0.846, 0.9621], ["H", "2i", 0.3949, 0.0349, 0.6375], ["H", "2i", 0.4338, 0.6507, 0.0287], ["H", "2i", 0.426, 0.9079, 0.1679], ["H", "2i", 0.4337, 0.2859, 0.6577], ["S", "2i", 0.125, 0.4976, 0.2067]], "relaxed_in": "r²SCAN+rVV10", "starting_structure": "a measured one from the Crystallography Open Database"}, "ground_state": {"method": "r²SCAN+rVV10", "program": "dft", "energy_above_hull_meV_per_atom": 183, "magnetic_order": "ferromagnetic", "kind_of_order_is_decided_in_this_method": false}, "notes_on_the_results": {"notes": ["The conduction band comes within 0.02 eV of its bottom at a point near k = (0.2, 0.12, 0.45) too.", "Electrons, whose edge lies at Γ: 26.4 mₑ at 10° from the normal to the ac plane, 52 at 5° from a and 400 at 5° from the normal to the ab plane, with a harmonic mean of 50. Their band comes within 0.02 eV of that edge at a point near k = (0.2, 0.12, 0.45), where the gap counts as direct. Their density-of-states mass, that of one band with both spins which would hold as many carriers as all their valleys do, is 9.90 mₑ. At the edge's own wavevector, the next band of its spin lies 0.07 eV higher. Among the states within 0.1 eV of the edge, that vertical distance falls to zero. The other spin's edge lies about 0.91 eV higher.", "HSE06 puts the conduction bottom at zone-boundary point k = (0, 0, 0.5), so the electrons' masses may differ from these.", "HSE06 puts the valence top at zone-boundary point k = (0, 0, 0.5), so the holes' masses may differ from these.", "The gap of these bands, 1.63 eV, is well under HSE06's, 3.06, but HSE06 can overstate the gaps of such compounds, so either may be the nearer.", "The remaining notes are on the crystal's structure and ground state.", "The magnetic order is undecided, since the lowest states are too close to rank with confidence."], "on_the_method": {"known_error": "We have no test on magnets or on bands as narrow as its electrons' and holes', whose masses depend strongly on the functional, and whose real carriers often hop as small polarons."}}, "run_times": {"this_property": ["r²SCAN+rVV10 single point with band energies, 6 runs (68 atoms, 60 k-points, spin-polarised): from 49 s (bands at 1 k-point) to 3.6 min (bands at 270 k-points) on 16 vCPUs (AMD EPYC), summing to 15 min.", "BoltzTraP2, band interpolation and Boltzmann transport (68 atoms, 9 bands, 557 irreducible k-points): 5 s on 4 vCPUs (AMD EPYC).", "Together these used 4.0 vCPU-hours."]}}